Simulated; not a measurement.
{"formula": "La2GeMoO8", "space_group": "I-4", "property": "band gap under pressure", "method": {"name": "r²SCAN, from cells of slightly less and more volume with the shape and atoms relaxed, at 0 K", "program": "dft", "known_error": "In our tests of r²SCAN on nine mostly stiff crystals without moments, the gap's dE/d ln V was on average 1.0 eV from the measured one and its dE/dP 7 meV per GPa, though a soft crystal's error per GPa can be many times that."}, "notes": ["The remaining notes are on the crystal's structure and ground state.", "The gap in r²SCAN is typically 20 to 30% too narrow, by our tests."], "values": {"gap_slope_with_pressure_meV_per_GPa": 16.5, "gap_slope_with_log_volume_eV": -2.17, "least_direct_gap_slope_with_log_volume_eV": -3.32, "hydrostatic_bulk_modulus_GPa": 131}, "structure": {"cell": {"a": 5.292, "c": 11.701}, "sites": [["La", "2a", 0, 0, 0], ["La", "2c", 0, 0.5, 0.25], ["Ge", "2b", 0, 0, 0.5], ["Mo", "2d", 0, 0.5, 0.75], ["O", "8g", 0.14, 0.2511, 0.8292], ["O", "8g", 0.1505, 0.7625, 0.4162]], "relaxed_in": "r²SCAN", "starting_structure": "a guess, made by putting other elements into another crystal's structure, and relaxing or resizing it with learned potentials"}, "ground_state": {"method": "r²SCAN", "program": "dft", "energy_above_hull_meV_per_atom": 0, "band_gap_eV": 2.85, "magnetic_order": "none"}, "notes_on_the_results": {"notes": ["With 2% less and more volume (steps of 0.02 in ln V), and the shape and atoms relaxed, the pressure changes by +2.74 and −2.51 GPa, which is a bulk modulus of 131 GPa. Each 1% of volume changes a by 0.29% and c by 0.42%.", "The r²SCAN gap changes by +43 meV when squeezed and by −43 meV when stretched, so dE/d ln V is −2.17 eV and dE/dP is 16.5 meV per GPa.", "The least direct gap changes by +67 meV when squeezed and by −66 meV when stretched, so its dE/d ln V is −3.32 eV and its dE/dP is 25.3 meV per GPa."]}, "run_times": {"this_property": ["r²SCAN relaxation in a fixed cell, 5 runs (12 atoms, 245 k-points): from 11 s (2 steps) to 17 s (4 steps) on 16 vCPUs (AMD EPYC), summing to 65 s.", "r²SCAN single point with band energies, 3 runs (12 atoms, 75 k-points, bands at 26 k-points): 12 to 13 s each on 4 vCPUs (AMD EPYC), summing to 38 s.", "Together these used 20 vCPU-minutes."]}}